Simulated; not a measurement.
{"formula": "MgHgTe2", "space_group": "R3m", "property": "shifts of the vibrations at Γ with pressure", "method": {"name": "harmonic modes at Γ, from force constants by displacements in r²SCAN+rVV10, in cells with 2% less and more volume, with the shape and atoms relaxed", "program": "The DFT code, with our own scripts for the modes and their slopes", "known_error": "In our tests on 14 insulators without moments, half of 62 measured slopes, all under 10 cm⁻¹ per GPa, were met within 0.4, and nine in ten within 1.1."}, "notes": ["A Grüneisen parameter is −d ln ν/d ln V, and a slope is that times the frequency over the bulk modulus, both at zero pressure and 0 K.", "Under 50 cm⁻¹ neither a Grüneisen parameter nor a slope counts as a value, since a small error in the forces can change them much.", "In our tests, two codes' Grüneisen parameters differed by up to 0.15 for lines above 170 cm⁻¹, and mostly by up to 0.4 for those from 90 to 150, and none under 90 was compared. For a line near 90 cm⁻¹ that pressure softens fast, they were −5.9 and −4.4.", "Polar modes are taken at their transverse frequencies.", "The values leave out spin–orbit coupling.", "The remaining notes are on the crystal's structure and ground state.", "The ground state's two gaps alone don't show whether spin–orbit coupling has inverted the bands.", "Without spin–orbit coupling, a narrow gap in r²SCAN+rVV10 of a compound of Sb, Te, Hg or Tl can be too wide as well as too narrow.", "With spin–orbit coupling a gap in r²SCAN+rVV10 is usually too narrow, unless the bands are inverted, so it needn't be nearer the real one than the gap without."], "structure": {"cell": {"a": 4.598, "c": 22.305}, "sites": [["Mg", "3a", 0, 0, 0], ["Hg", "3a", 0, 0, 0.4982], ["Te", "3a", 0, 0, 0.371], ["Te", "3a", 0, 0, 0.8747]], "relaxed_in": "r²SCAN+rVV10", "starting_structure": "a calculated one from the Alexandria database"}, "values": {"highest_mode_slope_cm-1_per_GPa": 10.6, "highest_mode_gruneisen_parameter": 1.73, "least_gruneisen_parameter_of_modes_from_50_cm-1": 1.2, "modes": [{"frequency_cm-1": 26, "symmetry": "E", "allowed_in": "Raman and infrared", "gruneisen_parameter": null, "slope_cm-1_per_GPa": null, "kinetic_energy_and_motion": "Te 63%, Hg 27%"}, {"frequency_cm-1": 96, "symmetry": "A1", "allowed_in": "Raman and infrared", "gruneisen_parameter": 1.2, "slope_cm-1_per_GPa": 2.8, "kinetic_energy_and_motion": "Hg 50%, Te 47%; stretches Hg–Te"}, {"frequency_cm-1": 115, "symmetry": "E", "allowed_in": "Raman and infrared", "gruneisen_parameter": 2.1, "slope_cm-1_per_GPa": 5.9, "kinetic_energy_and_motion": "Te 68%, Hg 32%; stretches Hg–Te"}, {"frequency_cm-1": 127, "symmetry": "A1", "allowed_in": "Raman and infrared", "gruneisen_parameter": 1.3, "slope_cm-1_per_GPa": 4.2, "kinetic_energy_and_motion": "Te 91%; stretches Hg–Te"}, {"frequency_cm-1": 247, "symmetry": "A1", "allowed_in": "Raman and infrared", "gruneisen_parameter": 1.44, "slope_cm-1_per_GPa": 8.8, "kinetic_energy_and_motion": "Mg 91%; stretches Mg–Te"}, {"frequency_cm-1": 248, "symmetry": "E", "allowed_in": "Raman and infrared", "gruneisen_parameter": 1.73, "slope_cm-1_per_GPa": 10.6, "kinetic_energy_and_motion": "Mg 84%, Te 16%; stretches Mg–Te"}], "bulk_modulus_GPa": 41, "percent_change_of_axes_for_1_percent_of_volume": {"a": 0.32, "c": 0.37}}, "ground_state": {"method": "r²SCAN+rVV10", "program": "dft", "energy_above_hull_meV_per_atom": 11, "magnetic_order": "none"}, "notes_on_the_results": {"notes": ["A separate calculation of its harmonic spectrum, by frozen waves, found no imaginary mode at its own wavevectors."]}, "run_times": {"this_property": ["r²SCAN+rVV10 relaxation in a fixed cell, 5 runs (4 atoms, 256 k-points): from 12 s (2 steps) to 22 s (4 steps) on 4 vCPUs (AMD EPYC), summing to 84 s.", "r²SCAN+rVV10 finite-difference Γ-point phonons with their ground state, 4 runs (4 atoms): from 29 s (256 k-points) to 67 s (1,323 k-points) on 16 vCPUs, summing to 3.7 min.", "Together these used 65 vCPU-minutes."]}}